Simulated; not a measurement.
{"formula": "AgBSe2", "space_group": "Cc", "property": "spin–orbit splittings at the band edges", "method": {"name": "r²SCAN with spin–orbit coupling", "program": "dft", "known_error": "In our tests on 11 semiconductors with no atom heavier than tellurium, r²SCAN's split-off energies were typically 5% under the measured ones (in Carrier and Wei, arXiv:cond-mat/0403409), while its gaps are usually too narrow, and its spin splittings have had only one test against measurement (Sakano et al., arXiv:1205.3005)."}, "notes": ["The bands, and so the gap, were made self-consistent with spin–orbit coupling, with no atom moved.", "Coordinates of k are in the reciprocal axes of the conventional cell.", "The remaining notes are on the crystal's structure and ground state.", "r²SCAN puts Cu's and Ag's filled d levels too high, so such a compound's gap is typically 0.6 to 1.1 eV too narrow, and can close."], "caution": "The crystal's structure or ground state is in some doubt; see the notes after the results.", "values": {"r²SCAN_gap_without_the_coupling_eV": 1.37, "r²SCAN_gap_with_the_coupling_eV": 1.36, "valence_top_at": "zone-boundary point k = (0, 1, 0)", "conduction_bottom_at": "zone-boundary point k = (0.5, 0.5, 0)", "valence_spin_splitting_meV": 0, "valence_spin_splitting_coefficient_α_eV_Å": 0.07, "conduction_spin_splitting_meV": 0, "conduction_spin_splitting_coefficient_α_eV_Å": "under 0.05"}, "structure": {"cell": {"a": 4.51, "b": 14.973, "c": 5.925, "beta": 111.3}, "sites": [["Ag", "4a", 0, 0.2028, 0], ["B", "4a", 0.1437, 0.4467, 0.8768], ["Se", "4a", 0.1221, 0.3292, 0.74], ["Se", "4a", 0.1384, 0.4398, 0.2107]], "relaxed_in": "r²SCAN", "starting_structure": "a calculated one from the Alexandria database"}, "ground_state": {"method": "r²SCAN", "program": "dft", "energy_above_hull_meV_per_atom": 73, "magnetic_order": "none"}, "notes_on_the_results": {"notes": ["Without the coupling, neither edge is a threefold level that lies clear of the other bands, so no split-off energy is given.", "Spins at the valence edge: the band's two branches lie within 1 meV of each other. Near the zone-boundary point k = (0, 1, 0) they part by 2αk, with a linear coefficient α of 0.07 eV Å along [0 1 0], 0.06 roughly along [3 0 2], and next to nothing at right angles to both. The spins mix Rashba's pattern with Dresselhaus's. Their component along any one axis makes up at most 58% of their squared length, with each direction of k weighted by its splitting squared. Rashba's pattern makes up 32% of the spins' squared length, with the same weights.", "Spins at the conduction edge: the band's two branches lie within 1 meV of each other. Near the zone-boundary point k = (0.5, 0.5, 0) they have no splitting that is linear in k, or one with a coefficient under 0.05 eV Å. The fit gives about 0.048, which is too small to be resolved here.", "The remaining notes are on the crystal's structure and ground state.", "Another structure of this formula, one built by analogy with a form of CuBSe₂, in space group I-42d, lies 19 meV per atom below the crystal."]}, "run_times": {"this_property": ["r²SCAN+SOC single point with band energies (8 atoms, 48 k-points, with a search for the band edges over many further k-points): 25 s on 16 vCPUs (AMD EPYC)."]}}